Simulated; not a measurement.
{"material": "β-Al₀.₅Ga₁.₅O₃/β-Al₁.₅In₀.₂₅Ga₀.₂₅O₃ on β-Al₁.₅In₀.₂₅Ga₀.₂₅O₃(010)", "family": "junctions of β-Ga₂O₃'s alloys", "design": {"substrate": "beta-Al1.5In0.25Ga0.25O3", "face": "010", "first": "beta-Al0.5Ga1.5O3", "second": "beta-Al1.5In0.25Ga0.25O3"}, "junction": "β-Al₀.₅Ga₁.₅O₃/β-Al₁.₅In₀.₂₅Ga₀.₂₅O₃ on β-Al₁.₅In₀.₂₅Ga₀.₂₅O₃(010)", "structure": "β-gallia", "substrate": "β-Al₁.₅In₀.₂₅Ga₀.₂₅O₃", "face": "(010)", "method": {"program": "dft", "version": "0.2.0 for most permittivities and relaxations of superlattices", "settings": "PAW at 520 eV. Each layer is relaxed in r²SCAN as a strained bulk crystal. Its band edges are those of a dielectric-dependent hybrid, which is PBE0 with its share of exact exchange set once to the inverse of the layer's electronic permittivity in r²SCAN. r²SCAN adds the shifts from a finer k-mesh and from spin–orbit coupling. The potentials at the atoms of an r²SCAN superlattice line up the two layers, whose middles are held while the interfaces relax, and the barriers are the mean of its two interfaces'."}, "check_against_measurements": {"summary": "The barrier for electrons was compared with 10 measured junctions of β-(Al,Ga)₂O₃ on β-Ga₂O₃ (Bhuiyan et al., 2020, 2021 and 2023; Wakabayashi et al., 2018), each a valence offset from photoemission plus measured gaps, with up to 52% Al, which was rounded to eighths. Its mean error was 0.07 eV in a value and 0.12 eV in a change between two junctions, but nine of the ten come from one laboratory and are uncertain by 0.15 to 0.2 eV, and four are on (100), which isn't offered here since its calculated value depends by up to 0.2 eV on where the alloy's cell is cut. The barrier for holes, on which the type of alignment rests, failed its check, and the face's effect, alloys with In or more Al, other substrates and the gaps are unchecked.", "properties": {"barrier for electrons": {"bar": "met", "least_change_taken_as_resolved": "0.2 eV"}}, "failed": {"barrier for holes": "an error in a change of 0.133 eV, against a bar of 0.06 and 0.125 for predicting no change"}}, "warnings": "An alloy is one small ordered cell, the interfaces are undoped, and the atoms don't vibrate. Whether a layer could be grown, or would relax its strain, separate or take another structure, is untested.", "definitions": "The barrier for electrons is the second layer's conduction edge less the first's, and that for holes is the first's valence edge less the second's. Of the four methods, the last is the result, and the only one that the check against measurements speaks of. The substrate only sets the lattice in the plane. Strain is positive under tension, against a lattice that in an alloy is interpolated linearly between calculated ones.", "barriers_from_the_first_layer_into_the_second_eV": {"r²SCAN": {"electrons": 0.409, "holes": 0.056}, "HSE06": {"electrons": 0.334, "holes": 0.085}, "dielectric-dependent hybrid": {"electrons": 0.441, "holes": 0.299}, "that hybrid with spin–orbit coupling": {"electrons": 0.442, "holes": 0.299}}, "calculated_alignment": "straddling (type I)", "layers": [{"material": "β-Al₀.₅Ga₁.₅O₃", "is_an_ordered_model_of_an_alloy": true, "strains_along_the_cell_vectors_in_the_plane_percent": [-0.73, -0.34], "principal_strains_in_the_plane_percent": [-0.84, -0.07], "strain_along_the_growth_percent": -0.14, "mean_bonds_A": {"Al–O": 1.935, "Ga–O": 1.984, "Ga–O in tetrahedra": 1.838}, "electronic_permittivity_r2scan": 3.54, "share_of_exact_exchange": 0.282, "orbitals_of_the_edges_r2scan": {"valence": {"O 2p": 0.984, "Ga 3d": 0.011}, "conduction": {"O 2s": 0.31, "O 2p": 0.047, "Al 3s": 0.074, "Ga 4s": 0.559, "Ga 4p": 0.01}}, "gap_eV": {"r²SCAN": 3.424, "HSE06": 4.558, "dielectric-dependent hybrid": 5.616, "that hybrid with spin–orbit coupling": 5.617}, "structure_before_relaxing_A": {"symbols": ["O", "O", "O", "O", "O", "O", "O", "O", "O", "O", "O", "O", "Al", "Al", "Ga", "Ga", "Ga", "Ga", "Ga", "Ga"], "cell": [[5.719, 0.0, 0.0], [-2.825538, 11.7665, 0.0], [0.0, 0.0, 3.015256]], "positions": [[0.162876, 1.941473, 0.0], [2.730979, 2.035605, 0.0], [0.068316, 5.836184, 0.0], [2.825146, 5.930316, 0.0], [0.162483, 9.730896, 0.0], [2.730585, 9.825028, 0.0], [4.237915, 0.047066, 1.507628], [1.575252, 3.847646, 1.507628], [4.143355, 3.941778, 1.507628], [-1.249893, 7.824723, 1.507628], [1.31821, 7.918855, 1.507628], [-1.344453, 11.719434, 1.507628], [2.962551, 4.00061, 0.0], [-0.069089, 7.76589, 0.0], [1.34368, 1.88264, 1.507628], [1.549782, 9.88386, 1.507628], [4.292307, 1.058985, 0.0], [-1.398845, 10.707515, 0.0], [0.013924, 4.824265, 1.507628], [2.879537, 6.942235, 1.507628]]}, "structure_after_relaxing_A": {"symbols": ["O", "O", "O", "O", "O", "O", "O", "O", "O", "O", "O", "O", "Al", "Al", "Ga", "Ga", "Ga", "Ga", "Ga", "Ga"], "cell": [[5.719, 0.0, 0.0], [-2.825538, 11.7665, 0.0], [0.0, 0.0, 3.002717]], "positions": [[0.154492, 1.979248, 0.0], [2.753799, 2.108105, 0.0], [0.054198, 5.891482, 0.0], [2.839264, 5.875019, 0.0], [0.139663, 9.658396, 0.0], [2.738969, 9.787252, 0.0], [4.23871, 0.024208, 1.501358], [1.609451, 3.890092, 1.501358], [4.107948, 3.97789, 1.501358], [-1.214486, 7.78861, 1.501358], [1.28401, 7.876408, 1.501358], [-1.345248, 11.742293, 1.501358], [2.958162, 4.030781, 0.0], [-0.0647, 7.735719, 0.0], [1.363226, 1.91009, 1.501358], [1.530236, 9.856411, 1.501358], [4.292183, 1.073091, 0.0], [-1.398721, 10.693409, 0.0], [0.002783, 4.840433, 1.501358], [2.890679, 6.926068, 1.501358]]}}, {"material": "β-Al₁.₅In₀.₂₅Ga₀.₂₅O₃", "is_an_ordered_model_of_an_alloy": true, "strains_along_the_cell_vectors_in_the_plane_percent": [0.0, 0.0], "principal_strains_in_the_plane_percent": [0.0, 0.0], "strain_along_the_growth_percent": 0.08, "mean_bonds_A": {"In–O": 2.127, "Al–O": 1.948, "Al–O in tetrahedra": 1.778, "Ga–O in tetrahedra": 1.824}, "electronic_permittivity_r2scan": 3.21, "share_of_exact_exchange": 0.312, "orbitals_of_the_edges_r2scan": {"valence": {"O 2p": 0.978, "Al 3p": 0.013}, "conduction": {"O 2s": 0.277, "O 2p": 0.119, "In 5s": 0.218, "Al 3s": 0.197, "Al 3p": 0.02, "Ga 4s": 0.159, "Ga 4p": 0.006}}, "gap_eV": {"r²SCAN": 3.889, "HSE06": 4.978, "dielectric-dependent hybrid": 6.357, "that hybrid with spin–orbit coupling": 6.358}, "structure_before_relaxing_A": {"symbols": ["O", "O", "O", "O", "O", "O", "O", "O", "O", "O", "O", "O", "In", "Al", "Al", "Al", "Al", "Al", "Ga", "Al"], "cell": [[5.719, 0.0, 0.0], [-2.825538, 11.7665, 0.0], [0.0, 0.0, 2.989]], "positions": [[0.162876, 1.941473, 0.0], [2.730979, 2.035605, 0.0], [0.068316, 5.836184, 0.0], [2.825146, 5.930316, 0.0], [0.162483, 9.730896, 0.0], [2.730585, 9.825028, 0.0], [4.237915, 0.047066, 1.4945], [1.575252, 3.847646, 1.4945], [4.143355, 3.941778, 1.4945], [-1.249893, 7.824723, 1.4945], [1.31821, 7.918855, 1.4945], [-1.344453, 11.719434, 1.4945], [2.962551, 4.00061, 0.0], [-0.069089, 7.76589, 0.0], [1.34368, 1.88264, 1.4945], [1.549782, 9.88386, 1.4945], [4.292307, 1.058985, 0.0], [-1.398845, 10.707515, 0.0], [0.013924, 4.824265, 1.4945], [2.879537, 6.942235, 1.4945]]}, "structure_after_relaxing_A": {"symbols": ["O", "O", "O", "O", "O", "O", "O", "O", "O", "O", "O", "O", "In", "Al", "Al", "Al", "Al", "Al", "Ga", "Al"], "cell": [[5.719, 0.0, 0.0], [-2.825538, 11.7665, 0.0], [0.0, 0.0, 2.991377]], "positions": [[0.130026, 1.704424, -0.0], [2.676046, 1.827926, -0.0], [0.146342, 5.991405, 0.0], [2.881606, 6.191232, 0.0], [0.140126, 9.754584, 0.0], [2.70518, 9.880491, 0.0], [4.210912, 0.00256, 1.495688], [1.424695, 3.702192, 1.495688], [4.318171, 3.898916, 1.495688], [-1.184681, 7.866078, 1.495688], [1.354309, 8.023661, 1.495688], [-1.382546, 11.601289, 1.495688], [2.917899, 4.030094, 0.0], [-0.014992, 7.859652, 0.0], [1.282607, 1.700144, 1.495688], [1.525015, 9.928914, 1.495688], [4.250602, 0.947341, -0.0], [-1.425714, 10.669448, -0.0], [0.052796, 4.944843, 1.495688], [2.926214, 7.139809, 1.495688]]}}], "superlattice": {"thicknesses_A": {"β-Al₀.₅Ga₁.₅O₃": 10.5, "β-Al₁.₅In₀.₂₅Ga₀.₂₅O₃": 10.5}, "atoms_held": [2, 5, 9, 12, 16, 19, 22, 25, 29, 32, 36, 39, 44, 47, 50, 53, 58, 61, 64, 67, 71, 74, 78, 81, 85, 88, 93, 96, 100, 103, 107, 110, 113, 116, 121, 124, 127, 130, 135, 138], "structure_before_relaxing_A": {"symbols": ["O", "O", "O", "O", "O", "O", "O", "O", "O", "O", "O", "O", "O", "O", "O", "O", "O", "O", "O", "O", "O", "O", "O", "O", "O", "O", "O", "O", "O", "O", "O", "O", "O", "O", "O", "O", "O", "O", "O", "O", "O", "O", "Al", "Al", "Al", "Al", "Al", "Al", "Al", "Ga", "Ga", "Ga", "Ga", "Ga", "Ga", "Ga", "Ga", "Ga", "Ga", "Ga", "Ga", "Ga", "Ga", "Ga", "Ga", "Ga", "Ga", "Ga", "Ga", "Ga", "O", "O", "O", "O", "O", "O", "O", "O", "O", "O", "O", "O", "O", "O", "O", "O", "O", "O", "O", "O", "O", "O", "O", "O", "O", "O", "O", "O", "O", "O", "O", "O", "O", "O", "O", "O", "O", "O", "O", "O", "O", "O", "In", "In", "In", "Al", "Al", "Al", "Al", "Al", "Al", "Al", "Al", "Al", "Al", "Al", "Al", "Al", "Al", "Al", "Al", "Al", "Al", "Ga", "Ga", "Ga", "Ga", "Al", "Al", "Al"], "cell": [[5.719, 0.0, 0.0], [-2.825538, 11.7665, 0.0], [0.0, 0.0, 20.979329]], "positions": [[0.154492, 1.979248, 0.0], [0.154492, 1.979248, 3.002717], [0.154492, 1.979248, 6.005434], [0.154492, 1.979248, 9.008151], [2.753799, 2.108105, 3.002717], [2.753799, 2.108105, 6.005434], [2.753799, 2.108105, 9.008151], [0.054198, 5.891482, 0.0], [0.054198, 5.891482, 3.002717], [0.054198, 5.891482, 6.005434], [0.054198, 5.891482, 9.008151], [2.839264, 5.875019, 3.002717], [2.839264, 5.875019, 6.005434], [2.839264, 5.875019, 9.008151], [0.139663, 9.658396, 0.0], [0.139663, 9.658396, 3.002717], [0.139663, 9.658396, 6.005434], [0.139663, 9.658396, 9.008151], [2.738969, 9.787252, 3.002717], [2.738969, 9.787252, 6.005434], [2.738969, 9.787252, 9.008151], [4.23871, 0.024208, 1.501358], [4.23871, 0.024208, 4.504075], [4.23871, 0.024208, 7.506792], [1.609451, 3.890092, 1.501358], [1.609451, 3.890092, 4.504075], [1.609451, 3.890092, 7.506792], [1.609451, 3.890092, 10.509509], [4.107948, 3.97789, 1.501358], [4.107948, 3.97789, 4.504075], [4.107948, 3.97789, 7.506792], [-1.214486, 7.78861, 1.501358], [-1.214486, 7.78861, 4.504075], [-1.214486, 7.78861, 7.506792], [-1.214486, 7.78861, 10.509509], [1.28401, 7.876408, 1.501358], [1.28401, 7.876408, 4.504075], [1.28401, 7.876408, 7.506792], [-1.345248, 11.742293, 1.501358], [-1.345248, 11.742293, 4.504075], [-1.345248, 11.742293, 7.506792], [-1.345248, 11.742293, 10.509509], [2.958162, 4.030781, 0.0], [2.958162, 4.030781, 3.002717], [2.958162, 4.030781, 6.005434], [2.958162, 4.030781, 9.008151], [-0.0647, 7.735719, 3.002717], [-0.0647, 7.735719, 6.005434], [-0.0647, 7.735719, 9.008151], [1.363226, 1.91009, 1.501358], [1.363226, 1.91009, 4.504075], [1.363226, 1.91009, 7.506792], [1.530236, 9.856411, 1.501358], [1.530236, 9.856411, 4.504075], [1.530236, 9.856411, 7.506792], [1.530236, 9.856411, 10.509509], [4.292183, 1.073091, 0.0], [4.292183, 1.073091, 3.002717], [4.292183, 1.073091, 6.005434], [4.292183, 1.073091, 9.008151], [-1.398721, 10.693409, 3.002717], [-1.398721, 10.693409, 6.005434], [-1.398721, 10.693409, 9.008151], [0.002783, 4.840433, 1.501358], [0.002783, 4.840433, 4.504075], [0.002783, 4.840433, 7.506792], [2.890679, 6.926068, 1.501358], [2.890679, 6.926068, 4.504075], [2.890679, 6.926068, 7.506792], [2.890679, 6.926068, 10.509509], [0.130026, 1.704424, 12.005198], [0.130026, 1.704424, 14.996575], [0.130026, 1.704424, 17.987952], [2.676046, 1.827926, 12.005198], [2.676046, 1.827926, 14.996575], [2.676046, 1.827926, 17.987952], [2.676046, 1.827926, 0.0], [0.146342, 5.991405, 12.005198], [0.146342, 5.991405, 14.996575], [0.146342, 5.991405, 17.987952], [2.881606, 6.191232, 12.005198], [2.881606, 6.191232, 14.996575], [2.881606, 6.191232, 17.987952], [2.881606, 6.191232, 0.0], [0.140126, 9.754584, 12.005198], [0.140126, 9.754584, 14.996575], [0.140126, 9.754584, 17.987952], [2.70518, 9.880491, 12.005198], [2.70518, 9.880491, 14.996575], [2.70518, 9.880491, 17.987952], [2.70518, 9.880491, 0.0], [4.210912, 0.00256, 10.509509], [4.210912, 0.00256, 13.500886], [4.210912, 0.00256, 16.492263], [4.210912, 0.00256, 19.48364], [1.424695, 3.702192, 13.500886], [1.424695, 3.702192, 16.492263], [1.424695, 3.702192, 19.48364], [4.318171, 3.898916, 10.509509], [4.318171, 3.898916, 13.500886], [4.318171, 3.898916, 16.492263], [4.318171, 3.898916, 19.48364], [-1.184681, 7.866078, 13.500886], [-1.184681, 7.866078, 16.492263], [-1.184681, 7.866078, 19.48364], [1.354309, 8.023661, 10.509509], [1.354309, 8.023661, 13.500886], [1.354309, 8.023661, 16.492263], [1.354309, 8.023661, 19.48364], [-1.382546, 11.601289, 13.500886], [-1.382546, 11.601289, 16.492263], [-1.382546, 11.601289, 19.48364], [2.917899, 4.030094, 12.005198], [2.917899, 4.030094, 14.996575], [2.917899, 4.030094, 17.987952], [-0.014992, 7.859652, 12.005198], [-0.014992, 7.859652, 14.996575], [-0.014992, 7.859652, 17.987952], [-0.014992, 7.859652, 0.0], [1.282607, 1.700144, 10.509509], [1.282607, 1.700144, 13.500886], [1.282607, 1.700144, 16.492263], [1.282607, 1.700144, 19.48364], [1.525015, 9.928914, 13.500886], [1.525015, 9.928914, 16.492263], [1.525015, 9.928914, 19.48364], [4.250602, 0.947341, 12.005198], [4.250602, 0.947341, 14.996575], [4.250602, 0.947341, 17.987952], [-1.425714, 10.669448, 12.005198], [-1.425714, 10.669448, 14.996575], [-1.425714, 10.669448, 17.987952], [-1.425714, 10.669448, 0.0], [0.052796, 4.944843, 10.509509], [0.052796, 4.944843, 13.500886], [0.052796, 4.944843, 16.492263], [0.052796, 4.944843, 19.48364], [2.926214, 7.139809, 13.500886], [2.926214, 7.139809, 16.492263], [2.926214, 7.139809, 19.48364]]}, "structure_after_relaxing_A": {"symbols": ["O", "O", "O", "O", "O", "O", "O", "O", "O", "O", "O", "O", "O", "O", "O", "O", "O", "O", "O", "O", "O", "O", "O", "O", "O", "O", "O", "O", "O", "O", "O", "O", "O", "O", "O", "O", "O", "O", "O", "O", "O", "O", "Al", "Al", "Al", "Al", "Al", "Al", "Al", "Ga", "Ga", "Ga", "Ga", "Ga", "Ga", "Ga", "Ga", "Ga", "Ga", "Ga", "Ga", "Ga", "Ga", "Ga", "Ga", "Ga", "Ga", "Ga", "Ga", "Ga", "O", "O", "O", "O", "O", "O", "O", "O", "O", "O", "O", "O", "O", "O", "O", "O", "O", "O", "O", "O", "O", "O", "O", "O", "O", "O", "O", "O", "O", "O", "O", "O", "O", "O", "O", "O", "O", "O", "O", "O", "O", "O", "In", "In", "In", "Al", "Al", "Al", "Al", "Al", "Al", "Al", "Al", "Al", "Al", "Al", "Al", "Al", "Al", "Al", "Al", "Al", "Al", "Ga", "Ga", "Ga", "Ga", "Al", "Al", "Al"], "cell": [[5.719, 0.0, 0.0], [-2.825538, 11.7665, 0.0], [0.0, 0.0, 20.979329]], "positions": [[0.180941, 1.85018, -0.068215], [0.165801, 1.951909, 2.977778], [0.154492, 1.979248, 6.005434], [0.200134, 1.857662, 9.071137], [2.746683, 2.099179, 2.989092], [2.753799, 2.108105, 6.005434], [2.72773, 2.055885, 9.0394], [0.082, 5.950981, 0.041496], [0.053464, 5.903394, 3.00814], [0.054198, 5.891482, 6.005434], [0.0781, 5.944043, 8.969635], [2.826945, 5.882208, 2.985807], [2.839264, 5.875019, 6.005434], [2.829194, 5.881667, 9.037743], [0.109502, 9.711242, -0.053256], [0.142284, 9.662619, 3.002263], [0.139663, 9.658396, 6.005434], [0.148275, 9.686525, 8.99722], [2.734698, 9.800094, 2.992955], [2.738969, 9.787252, 6.005434], [2.736802, 9.798661, 9.02336], [4.221412, 0.026358, 1.491997], [4.23871, 0.024208, 4.504075], [4.245395, 0.03385, 7.512673], [1.592399, 3.878737, 1.496602], [1.609451, 3.890092, 4.504075], [1.599964, 3.878279, 7.50179], [1.523041, 3.772022, 10.37339], [4.091993, 3.995185, 1.530242], [4.107948, 3.97789, 4.504075], [4.107405, 3.97237, 7.474222], [-1.226566, 7.811308, 1.500069], [-1.214486, 7.78861, 4.504075], [-1.222069, 7.797591, 7.500423], [-1.191507, 7.845911, 10.492405], [1.290275, 7.912488, 1.481006], [1.28401, 7.876408, 4.504075], [1.288068, 7.888845, 7.503518], [-1.354351, 11.66642, 1.428037], [-1.345248, 11.742293, 4.504075], [-1.33876, 11.726276, 7.509529], [-1.36126, 11.689313, 10.572895], [2.921311, 4.016058, 0.067863], [2.94507, 4.026079, 3.015988], [2.958162, 4.030781, 6.005434], [2.933123, 3.997488, 8.932977], [-0.069281, 7.755017, 3.002334], [-0.0647, 7.735719, 6.005434], [-0.054889, 7.7846, 8.987951], [1.355475, 1.847539, 1.45944], [1.363226, 1.91009, 4.504075], [1.35283, 1.877147, 7.527911], [1.550455, 9.877665, 1.465687], [1.530236, 9.856411, 4.504075], [1.534785, 9.87329, 7.51029], [1.543132, 9.901192, 10.54147], [4.275646, 1.030325, -0.045461], [4.288834, 1.066239, 2.994932], [4.292183, 1.073091, 6.005434], [4.287274, 1.059485, 9.03702], [-1.395675, 10.697076, 2.985993], [-1.398721, 10.693409, 6.005434], [-1.399478, 10.703916, 9.031402], [-0.007819, 4.853076, 1.51077], [0.002783, 4.840433, 4.504075], [-0.00346, 4.84749, 7.501998], [2.884692, 6.922875, 1.468958], [2.890679, 6.926068, 4.504075], [2.886886, 6.926093, 7.514771], [2.903618, 7.016809, 10.497572], [0.141423, 1.787573, 12.012724], [0.130026, 1.704424, 14.996575], [0.132273, 1.755456, 17.989846], [2.697263, 1.86208, 12.003812], [2.676046, 1.827926, 14.996575], [2.687826, 1.850744, 17.99012], [2.722379, 2.049504, -0.038059], [0.090596, 5.926616, 11.961761], [0.146342, 5.991405, 14.996575], [0.104061, 5.934445, 18.029914], [2.85701, 6.124598, 12.098587], [2.881606, 6.191232, 14.996575], [2.861686, 6.166635, 17.95332], [2.827259, 5.927188, -0.095377], [0.11868, 9.730465, 12.050084], [0.140126, 9.754584, 14.996575], [0.127743, 9.729331, 18.002879], [2.745561, 9.863146, 12.07506], [2.70518, 9.880491, 14.996575], [2.708329, 9.880068, 17.977492], [2.734054, 9.872601, -0.077225], [4.226081, 0.037154, 10.559307], [4.218913, 0.00882, 13.499953], [4.210912, 0.00256, 16.492263], [4.208257, -0.0224, 19.427653], [1.450978, 3.706537, 13.477897], [1.424695, 3.702192, 16.492263], [1.512617, 3.769823, 19.610962], [4.209055, 3.937477, 10.272925], [4.322985, 3.876648, 13.484018], [4.318171, 3.898916, 16.492263], [4.196289, 3.94036, 19.703869], [-1.18332, 7.847115, 13.503249], [-1.184681, 7.866078, 16.492263], [-1.225918, 7.798387, 19.496062], [1.285984, 7.937176, 10.511564], [1.345326, 8.01193, 13.504925], [1.354309, 8.023661, 16.492263], [1.347572, 7.970314, 19.486308], [-1.375564, 11.632539, 13.515883], [-1.382546, 11.601289, 16.492263], [-1.364209, 11.657615, 19.473168], [2.967327, 4.029299, 11.935761], [2.917899, 4.030094, 14.996575], [2.946348, 4.040771, 18.04441], [-0.038013, 7.811059, 12.002949], [-0.014992, 7.859652, 14.996575], [-0.036162, 7.817378, 18.006947], [-0.059675, 7.796291, 0.004382], [1.338883, 1.800151, 10.547022], [1.292889, 1.736827, 13.519049], [1.282607, 1.700144, 16.492263], [1.335571, 1.778635, 19.453737], [1.516639, 9.920446, 13.515782], [1.525015, 9.928914, 16.492263], [1.515979, 9.890622, 19.457397], [4.277859, 0.991776, 12.035651], [4.250602, 0.947341, 14.996575], [4.264236, 0.962938, 17.971506], [-1.408652, 10.691044, 12.032872], [-1.425714, 10.669448, 14.996575], [-1.42369, 10.675053, 17.995226], [-1.412223, 10.681698, -0.038828], [0.035394, 4.876998, 10.443012], [0.062156, 4.930328, 13.49579], [0.052796, 4.944843, 16.492263], [0.024726, 4.879509, 19.549314], [2.921361, 7.143027, 13.523032], [2.926214, 7.139809, 16.492263], [2.89659, 7.032438, 19.487166]]}}, "run_times": ["r²SCAN relaxation of a strained layer in the DFT code, 2 runs (20 atoms): 19 to 33 s each on 16 vCPUs (AMD EPYC).", "r²SCAN bands and permittivity of a strained layer in the DFT code, 2 runs (20 atoms): 63 to 72 s each on 16 vCPUs (AMD EPYC).", "r²SCAN, HSE06, dielectric-dependent hybrid and spin–orbit levels of a strained layer in the DFT code, 2 runs (20 atoms): 57 to 78 s each on 16 vCPUs (AMD EPYC).", "r²SCAN relaxation of the superlattice (140 atoms): 102 s on 16 vCPUs (Intel Xeon)."]}